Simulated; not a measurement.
{"formula": "K3Hg2SbO6", "space_group": "C2/m", "property": "Mössbauer parameters", "of": {"nucleus": "121Sb"}, "method": {"name": "r²SCAN", "program": "dft", "known_error": "In our tests its isomer shifts missed 16 measured ones by 0.5 mm/s on average, and its quadrupole couplings missed 83 measured ones of various elements, three of them Sb's, by 10% in the median."}, "notes": ["The parameters are for atoms at rest. Velocities are for the γ ray of 37.13 keV. The coupling is eQVzz, for the ground level's tabulated quadrupole moment Q of −543 mb (Stone, IAEA, INDC(NDS)-0833, 2021).", "The isomer shift is against InSb, from the density at the nucleus by a straight line that is fitted to the measured shifts of 16 sites. In our tests that line put InSb itself at +0.47 mm/s, and not at zero. How well it ranks similar crystals hasn't been tested.", "Spin–orbit coupling is left out, which can move the gradients at and beside Hg and Sb. In our tests it moved some heavy elements' by next to nothing, and Bi's in Bi₂Se₃ by over half.", "The remaining notes are on the crystal's structure and ground state.", "The gap in r²SCAN is typically 20 to 30% too narrow, by our tests."], "values": {"sites": {"Sb": {"isomer_shift_mm_per_s": 6.83, "quadrupole_coupling_mm_per_s": 8.89, "Vzz_1e21_V_per_m2": -20.3, "asymmetry": 0.03, "Vzz_axis": "towards a neighbouring O"}}}, "structure": {"cell": {"a": 5.783, "b": 11.065, "c": 6.105, "beta": 102.52}, "sites": [["K", "2a", 0, 0, 0], ["K", "4g", 0, 0.3218, 0], ["Hg", "4h", 0, 0.1497, 0.5], ["Sb", "2d", 0, 0.5, 0.5], ["O", "4i", 0.3252, 0, 0.7378], ["O", "8j", 0.2248, 0.3665, 0.6691]], "relaxed_in": "r²SCAN", "starting_structure": "a guess, made by putting other elements into a known structure and scaling its cell"}, "ground_state": {"method": "r²SCAN", "program": "dft", "energy_above_hull_meV_per_atom": 11, "magnetic_order": "none"}, "notes_on_the_results": {"notes": ["By Löwdin's projections, Sb's valence shell holds 1.06 s and 1.85 p electrons, of which the p orbital along the axis of Vzz holds 0.61 electrons, and the two across it 0.62 each on average. These counts move charge from anions to cations, so they compare only between sites with like neighbours, and to about 0.03 electron. In our tests an imbalance of under 0.2 electron followed the gradient poorly. In a few test crystals an s electron was worth about −19 mm/s of shift, and a p electron +1."]}, "run_times": {"this_property": ["r²SCAN single point with electric field gradients (12 atoms, 200 k-points): 29 s on 4 vCPUs (Intel Xeon).", "r²SCAN single point (12 atoms, 200 k-points): 49 s on 4 vCPUs (Intel Xeon).", "Together these used 5.2 vCPU-minutes."]}}